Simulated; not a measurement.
{"formula": "Pb5(PO4)3Cl", "space_group": "P6_3/m", "property": "the electronic and static permittivities, Born charges and optical vibrations at Γ", "method": {"name": "the dielectric response, starting from the crystal as relaxed in HSEsol", "program": "our DFT code", "run_in": "HSEsol", "by_quantity": ["birefringence: HSEsol, of the electrons alone, at long wavelengths; in size", "refractive index: HSEsol, of the electrons alone, at long wavelengths"], "in_general": "Perturbation theory gives the electronic permittivity and, except in most magnets, the Born charges. Where it can't take the ground state's functional, another stands in. Harmonic vibrations give the ions' part. Against measurements, r²SCAN's electronic permittivity was typically 5% off (HSE06's 2%), at worst 31% high or 66% low, and the top frequency 3%. Across 120 crystals, r²SCAN's static permittivity was typically 4% off below 20, and 21% above. Our DFT code gives the electrons' response and force constants. A repeat uses VASP. Our own scripts take slopes where runs give only forces or Berry phases, impose symmetry and sum rules, find the modes, and apply Gonze and Lee's formulas.", "caveats": ["Our DFT code calculated the response to a field and the vibrations at Γ by perturbation theory in HSEsol, for the relaxed crystal. The force constants come from a coarser k-mesh than usual, and are corrected by the change that r²SCAN shows between the two. The field's k-mesh was a little too coarse. So the response is corrected by two thirds of the change that r²SCAN shows from that mesh to a converged one, since HSE06's electronic permittivity changed by about that share in our tests.", "Those differ slightly, which adds to the error of any difference between the runs, and can by itself fail a check."]}, "caution": "Some of these results are doubtful; see the notes after them.", "structure": {"cell": {"a": 9.962, "c": 7.25}, "sites": [["Pb", "4f", "1/3", "2/3", 0.0058], ["Pb", "6h", 0.2574, 0.0133, 0.25], ["P", "6h", 0.4114, 0.3782, 0.25], ["O", "6h", 0.1419, 0.6541, 0.25], ["O", "6h", 0.5278, 0.1193, 0.25], ["O", "12i", 0.0891, 0.3613, 0.5795], ["Cl", "2b", 0, 0, 0]], "relaxed_in": "HSEsol", "starting_structure": "a measured one from the Crystallography Open Database"}, "values": {"electronic_permittivity": 4.0, "static_permittivity": null, "refractive_index": 2.0, "birefringence": 0.001, "lowest_optical_vibration_at_Γ_in_cm⁻¹": -36, "highest_vibration_at_Γ_without_the_longitudinal_shift_in_cm⁻¹": 1119, "highest_vibration_at_Γ_with_the_longitudinal_shift_in_cm⁻¹": 1119}, "notes_on_the_results": {"notes": ["Our DFT code calculated the response to a field and the vibrations at Γ by perturbation theory in HSEsol, for the relaxed crystal. The force constants come from a coarser k-mesh than usual, and are corrected by the change that r²SCAN shows between the two. The field's k-mesh was a little too coarse. So the response is corrected by two thirds of the change that r²SCAN shows from that mesh to a converged one, since HSE06's electronic permittivity changed by about that share in our tests. Uncorrected, its mean is 3.98.", "Electronic permittivity ε∞, with the ions held: 4.00 in the plane of a and b and 4.00 along c, with a mean of 4.00. Well below the gap and above the vibrations, the mean gives a refractive index of 2.000, and the birefringence is 0.001, with the lower index for a field along c.", "Born charges in e, as means over directions, with their range over an element's sites: Pb +3.46 to +3.49, P +3.75, O −2.38 to −2.18, Cl −1.81.", "The static permittivity is too unsure to count as a result. A vibration at Γ is imaginary, at 36i cm⁻¹, so in HSEsol the crystal would distort, unless zero-point motion or heat holds it. The ions' response holds only at a minimum. Moving the atoms along the vibration at 36i cm⁻¹ would lower the space group to P6_3. From the electrons and the real vibrations alone, the static permittivity would be 23.4 in the plane of a and b and 33.4 along c, with a mean of 26.7.", "Optical vibrations at Γ, without the longitudinal shift, run from 36i to 1119 cm⁻¹, and number 123. The lowest one's kinetic energy is 55% Pb, 34% O and 11% P, and the highest one's 55% O and 45% P. With the field that a long polar wave brings, the polar vibrations reach 1116 cm⁻¹ at most, so the highest frequency is still the 1119 of one that isn't polar.", "By site, the lowest vibration's kinetic energy is 44% Pb2, 32% O3, 11% Pb1 and 11% P."], "on_the_method": {"caveats": ["The static permittivity is too unsure to count as a result. A vibration at Γ is imaginary, at 36i cm⁻¹, so in HSEsol the crystal would distort, unless zero-point motion or heat holds it."]}}, "run_times": {"this_calculation": ["Our DFT code, HSEsol DFPT Γ-point phonons with their ground state (42 atoms, 12 k-points): 44 min on 32 vCPUs (AMD EPYC).", "Our DFT code, r²SCAN DFPT Γ-point phonons with their ground state, 2 runs (42 atoms): 1.8 min (12 k-points) and 2.5 min (36 k-points) on 16 vCPUs.", "Our DFT code, HSEsol single point (42 atoms, 2×2×2 k-mesh): 91 s on 16 vCPUs (AMD EPYC).", "Our DFT code, HSEsol DFPT permittivity and Born charges with their ground state (42 atoms, 2×2×2 k-mesh): 16 min on 32 vCPUs (Intel Xeon).", "Our DFT code, r²SCAN DFPT permittivity and Born charges with their ground state (42 atoms, 2×2×2 k-mesh): 1.7 min on 16 vCPUs (AMD EPYC).", "Our DFT code, r²SCAN DFPT permittivity and Born charges with their ground state (42 atoms, 36 k-points, further k-points of its own for the field's response): 53 s on 16 vCPUs (AMD EPYC).", "Together these used 34 vCPU-hours."]}}